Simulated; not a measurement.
{"formula": "LaCoRu2B2", "space_group": "Cmmm", "property": "magnetic moments under pressure", "method": {"name": "r²SCAN, from cells of slightly less and more volume with the shape and atoms relaxed, at 0 K", "program": "dft", "known_error": "In our tests of r²SCAN on three strongly magnetic metals, the net moment's fall with pressure was within 12% of the measured one in two of them, but three times too small in YFe₂, and in 29 crystals whose d ln m/d ln V was 1 or more, another meta-GGA found no magnetic order in half, and typically differed by a factor of two in the rest."}, "notes": ["The remaining notes are on the crystal's structure and ground state.", "r²SCAN puts the magnetic metals Cr, Fe and Co too low in energy beside many of their compounds, so one that has been made can seem unstable, most of all where that element is among its competing phases.", "r²SCAN can give a metal moments that are too large, or that the real one lacks, and can choose the wrong order."], "structure": {"cell": {"a": 5.59, "b": 9.177, "c": 3.008}, "sites": [["La", "2a", 0, 0, 0], ["Co", "2c", 0.5, 0, 0.5], ["Ru", "4f", 0.25, 0.25, 0.5], ["B", "4i", 0, 0.3396, 0]], "relaxed_in": "r²SCAN", "starting_structure": "a calculated one, made by putting other elements into a structure from the Materials Project or the Crystallography Open Database and relaxing it with the learned potential PET-OMat"}, "values": {"log_moment_slope_with_log_volume": 4.7, "hydrostatic_bulk_modulus_GPa": 204}, "ground_state": {"method": "r²SCAN", "program": "dft", "energy_above_hull_meV_per_atom": 99, "magnetic_order": "antiferromagnetic"}, "notes_on_the_results": {"notes": ["With 2% less and more volume (steps of 0.02 in ln V), and the shape and atoms relaxed, in the same magnetic order, the pressure changes by +4.27 and −3.88 GPa, which is a bulk modulus of 204 GPa. Each 1% of volume changes a by 0.32%, b by 0.30% and c by 0.37%.", "The integral of the spin density's size, which is 0.17 μB per atom, changes by −9.02% when squeezed and by +9.78% when stretched, so d ln m/d ln V is 4.70."]}, "run_times": {"this_property": ["r²SCAN relaxation in a fixed cell, 7 runs (12 atoms, 560 k-points, spin-polarised): from 22 s (2 steps) to 2.0 min (3 steps) on 16 vCPUs, summing to 7.9 min."]}}